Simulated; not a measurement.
{"material": "amorphous SiO₂/largely crystalline HfO₂ with an oxide layer of 75% Al and 25% Ti", "family": "dipole layers between amorphous silica and largely crystalline hafnia", "design": {"dopant": "Al", "codopant": "Ti", "share": 25}, "added_cations_1e14_per_cm2": {"Al": 5.44, "Ti": 1.81}, "method": "Learned potentials made this structure. NEP89 quenched the two films, and PET-MAD relaxed them, and then, with every mass set to 25 u, melted the middle of the stack at 5000 K, held it at 3200 K for 4.5 ps, cooled it to 1400 K in 9 ps and then to 100 K, and relaxed it. r²SCAN at 500 eV (PAW, Γ point, dipole correction) then relaxed it for up to 12 steps, towards 0.12 eV/Å. Atoms tagged 0 stayed where the potentials put them, and those tagged 2 moved as one body. The undoped stacks' and crystalline oxides' values were calculated beforehand in the DFT code, with the same PAW files. A threshold shift is the vacuum step of a blank, which is the same stack with a layer of HfO₂, less this stack's.", "check_against_measurements": "This method missed its check: for six elements, differences between mean shifts were 0.32 V off, where 0.25 was allowed and predicting no change gives 0.44. That supports a large change's direction, and not its size. The other quantities are unchecked. Measured with Al alone, in other stacks: +40 mV for each 10¹⁴/cm² (Suarez-Segovia et al., IEEE Electron Device Letters), and +0.12 V for 0.56 nm of its oxide (Zheng et al., IEEE Transactions on Electron Devices, 2022). Measured with Ti alone, in other stacks: about +0.25 V for 1 nm of its oxide (Maeng et al., Applied Physics Letters 96, 082905, 2010).", "limits": "There is no silicon channel, gate metal or fixed charge, and the layer was put at the interface by hand. The potentials have no explicit long-range electrostatics. PET-MAD's energies favour large dipoles more than r²SCAN's do, so it probably exaggerates differences between layers. The slab's free faces can set its gap. The melt's height is fixed by an assumed volume for each oxide, which the added thickness mostly repeats.", "note": "This is one small glass. Its step scatters from glass to glass by 0.6 to 1.2 V, depending on the layer, so only the mean of many is a prediction. A state's shares are as the DFT code divides it among the atoms, and another division would give other shares.", "zero_of_the_shifts": "The blank only adds HfO₂ to HfO₂, which should shift nothing, yet its vacuum step lies 0.26 ± 0.05 V from that of the stack with no layer, for an unknown cause. So the zero of these shifts is unsure by about that much, and those from the blank were mostly more negative than the measured ones.", "threshold_shift_of_all_cells_V": {"mean": 0.167, "standard_error": 0.069, "cells": 128, "mean_from_the_stack_with_no_layer": 0.431}, "r2SCAN": {"vacuum_step_hafnia_less_silica_eV": -2.19, "slab_gap_eV": 3.036, "highest_filled_state_shares": {"O": 0.95, "Si": 0.03, "Hf": 0.0, "Al": 0.01, "Ti": 0.0}, "lowest_empty_state_shares": {"O": 0.19, "Si": 0.01, "Hf": 0.02, "Al": 0.01, "Ti": 0.78}, "threshold_shift_V": 1.173, "largest_force_left_eV_per_angstrom": 0.1, "dopants": {"Al": {"effective_coordination_number": 4.02, "oxygen_bond_angstrom": 1.768, "share_of_its_oxygens_on_Si": 0.35, "share_of_its_oxygens_on_Hf": 0.5}, "Ti": {"effective_coordination_number": 4.02, "oxygen_bond_angstrom": 1.846, "share_of_its_oxygens_on_Si": 0.44, "share_of_its_oxygens_on_Hf": 0.33}}, "Si_O_Si_bridges": 42, "oxygens_on_one_Si": 12, "O_O_bonds": 0}, "structure_from_the_learned_potentials": {"cell_angstrom": [10.5, 10.5, 29.0], "elements": "O Si O O O Si Si Si Si O O Si O O O O Si O O O O O O Si O Si O O O O O Si O O O O Si O O Si O O Si O Si Si O O O Si Si Si Si O Si Si O Si O O O Si Si O O O O O O O O O O Hf O O O Hf Hf Hf O O O Hf O O O O Hf Hf Hf Hf O Hf Hf O O O O O Hf Hf O O O Hf Hf Hf O O O O O O O Hf O O O O O O O Hf O O Hf Hf Hf O O Hf O O O O Hf O O O O O O Hf O O Al Ti O Al Al O O O O Al Al O O O O Ti O Al O", "tags": "100111011111110000011000110101110111101010111000010100011101000001110001222211122121211111112122112221212221222211121112211212122111221122112212111111111111111111111", "positions_angstrom": [[5.196, 9.918, 12.801], [4.524, 10.298, 6.077], [1.972, 4.996, 6.623], [3.203, 0.206, 9.744], [1.923, 4.746, 11.02], [4.158, 5.105, 16.442], [3.104, 3.962, 7.193], [0.925, 4.666, 12.308], [5.857, 9.037, 11.58], [1.093, 8.808, 10.406], [9.874, 4.774, 11.841], [0.985, 9.684, 11.824], [3.237, 0.578, 14.312], [7.179, 3.221, 10.93], [4.598, 0.019, 7.715], [3.506, 0.895, 5.414], [0.924, 6.164, 7.088], [7.426, 4.479, 6.47], [9.435, 8.549, 8.787], [1.479, 5.936, 13.206], [7.415, 9.404, 11.48], [1.912, 10.171, 7.018], [0.801, 6.593, 8.657], [9.848, 1.529, 6.421], [1.712, 9.035, 13.083], [8.871, 6.014, 11.52], [3.828, 8.836, 5.853], [8.087, 1.298, 12.38], [4.62, 3.964, 6.526], [6.903, 8.027, 14.474], [3.569, 2.644, 10.799], [0.113, 7.758, 9.619], [3.237, 8.404, 8.371], [5.624, 2.227, 12.897], [10.431, 4.293, 17.88], [4.209, 6.407, 17.432], [2.467, 1.424, 10.459], [7.57, 10.186, 7.67], [6.05, 5.616, 13.891], [2.565, 8.672, 6.897], [9.904, 9.901, 12.142], [9.697, 3.078, 6.828], [7.171, 2.645, 12.474], [5.808, 7.514, 12.133], [6.778, 6.904, 13.331], [2.15, 1.126, 6.297], [9.974, 0.565, 7.734], [9.91, 5.659, 6.704], [6.497, 2.114, 7.057], [2.638, 3.75, 9.971], [7.138, 0.727, 6.487], [8.566, 0.027, 11.515], [8.919, 4.444, 7.176], [8.658, 4.427, 8.794], [4.135, 9.626, 9.0], [7.328, 4.344, 9.757], [5.202, 9.13, 10.095], [1.787, 6.024, 14.778], [6.092, 4.233, 8.672], [1.575, 0.699, 11.58], [2.488, 2.455, 7.192], [8.942, 10.105, 8.552], [6.124, 3.7, 7.129], [1.508, 7.546, 6.414], [8.492, 1.073, 5.642], [7.55, 5.696, 10.623], [8.796, 0.393, 9.954], [9.83, 7.059, 10.809], [3.309, 4.565, 8.658], [6.03, 0.002, 5.541], [0.724, 1.404, 5.564], [1.562, 2.527, 9.606], [3.535, 2.738, 21.768], [5.285, 3.854, 22.05], [0.038, 5.264, 21.568], [5.278, 5.225, 23.519], [1.834, 4.163, 19.838], [6.973, 0.274, 19.494], [7.108, 5.463, 19.454], [7.038, 1.271, 23.159], [7.035, 0.014, 21.577], [8.662, 9.369, 19.792], [1.784, 10.475, 23.531], [5.391, 2.715, 17.762], [7.032, 7.988, 21.76], [5.269, 9.375, 19.971], [0.14, 9.228, 18.149], [8.864, 6.632, 19.664], [1.688, 8.251, 17.446], [3.444, 0.074, 19.487], [0.064, 5.635, 19.446], [1.744, 2.73, 18.297], [3.523, 5.265, 21.568], [8.828, 2.789, 18.118], [8.788, 3.853, 22.052], [8.782, 5.228, 23.52], [3.259, 1.372, 17.847], [5.154, 4.09, 19.78], [8.79, 10.475, 23.529], [5.285, 10.476, 23.532], [5.282, 9.106, 22.06], [3.598, 5.42, 19.429], [3.532, 0.014, 21.576], [4.665, 1.903, 15.904], [0.037, 2.738, 21.77], [3.528, 6.516, 23.153], [1.785, 3.855, 22.056], [0.071, 0.203, 19.514], [0.037, 0.016, 21.572], [0.031, 7.99, 21.763], [5.289, 2.418, 23.579], [1.777, 7.668, 23.583], [1.811, 1.424, 19.836], [6.59, 9.533, 17.861], [5.306, 1.396, 19.332], [3.536, 1.269, 23.159], [7.06, 3.878, 18.15], [8.869, 4.103, 19.884], [6.215, 0.025, 15.068], [1.788, 2.418, 23.586], [5.283, 7.666, 23.581], [10.2, 6.845, 17.443], [7.193, 1.482, 17.398], [7.03, 6.518, 23.148], [8.666, 1.394, 19.603], [7.028, 5.264, 21.564], [5.289, 8.0, 18.347], [8.783, 9.106, 22.056], [0.037, 1.267, 23.16], [1.658, 7.456, 15.509], [1.792, 9.436, 19.992], [8.734, 8.227, 18.016], [7.039, 2.739, 21.766], [8.778, 7.668, 23.58], [2.016, 9.955, 16.179], [3.52, 4.068, 17.656], [1.781, 9.106, 22.056], [3.53, 7.989, 21.769], [4.063, 8.498, 15.001], [1.871, 6.635, 18.954], [1.782, 5.226, 23.53], [8.786, 2.419, 23.586], [8.685, 9.472, 16.493], [0.031, 6.52, 23.153], [3.183, 5.297, 15.193], [5.548, 4.347, 16.138], [7.285, 10.442, 16.443], [4.976, 1.154, 14.164], [3.507, 8.992, 18.112], [5.528, 9.007, 14.349], [2.939, 1.043, 16.069], [0.083, 1.65, 18.069], [1.76, 2.424, 16.082], [7.661, 3.494, 13.743], [7.037, 6.96, 18.0], [9.798, 5.399, 16.514], [6.986, 4.617, 14.939], [0.931, 3.342, 13.266], [8.315, 6.62, 12.887], [9.467, 2.798, 15.961], [0.612, 5.007, 15.404], [0.425, 3.09, 15.042], [5.224, 6.645, 19.818], [2.552, 9.25, 14.588], [8.233, 5.275, 15.937]]}, "structure_after_r2SCAN": {"cell_angstrom": [10.5, 10.5, 29.0], "elements": "O Si O O O Si Si Si Si O O Si O O O O Si O O O O O O Si O Si O O O O O Si O O O O Si O O Si O O Si O Si Si O O O Si Si Si Si O Si Si O Si O O O Si Si O O O O O O O O O O Hf O O O Hf Hf Hf O O O Hf O O O O Hf Hf Hf Hf O Hf Hf O O O O O Hf Hf O O O Hf Hf Hf O O O O O O O Hf O O O O O O O Hf O O Hf Hf Hf O O Hf O O O O Hf O O O O O O Hf O O Al Ti O Al Al O O O O Al Al O O O O Ti O Al O", "tags": "100111011111110000011000110101110111101010111000010100011101000001110001222211122121211111112122112221212221222211121112211212122111221122112212111111111111111111111", "positions_angstrom": [[5.078, 9.84, 12.666], [4.524, 10.298, 6.077], [1.972, 4.996, 6.623], [3.262, 0.2, 9.809], [1.796, 4.738, 10.891], [3.959, 5.021, 16.234], [3.104, 3.962, 7.193], [0.785, 4.635, 12.149], [5.841, 8.979, 11.494], [1.067, 8.823, 10.342], [9.727, 4.72, 11.721], [0.944, 9.664, 11.76], [3.097, 0.48, 14.145], [7.186, 3.202, 10.883], [4.598, 0.019, 7.715], [3.506, 0.895, 5.414], [0.924, 6.164, 7.088], [7.426, 4.479, 6.47], [9.435, 8.549, 8.787], [1.272, 5.927, 13.047], [7.403, 9.343, 11.497], [1.912, 10.171, 7.018], [0.801, 6.593, 8.657], [9.848, 1.529, 6.421], [1.658, 8.914, 12.963], [8.799, 6.03, 11.47], [3.828, 8.836, 5.853], [8.032, 1.248, 12.354], [4.62, 3.964, 6.526], [6.722, 7.917, 14.44], [3.508, 2.664, 10.82], [0.096, 7.743, 9.604], [3.237, 8.404, 8.371], [5.538, 2.147, 12.734], [10.26, 4.22, 17.672], [4.007, 6.326, 17.213], [2.452, 1.414, 10.452], [7.57, 10.186, 7.67], [5.942, 5.516, 13.723], [2.565, 8.672, 6.897], [9.878, 9.884, 12.142], [9.697, 3.078, 6.828], [7.099, 2.58, 12.394], [5.757, 7.464, 12.049], [6.686, 6.829, 13.258], [2.15, 1.126, 6.297], [9.974, 0.565, 7.734], [9.91, 5.659, 6.704], [6.497, 2.114, 7.057], [2.598, 3.731, 9.93], [7.138, 0.727, 6.487], [8.536, -0.017, 11.504], [8.919, 4.444, 7.176], [8.658, 4.427, 8.794], [4.135, 9.626, 9.0], [7.321, 4.345, 9.736], [5.271, 9.09, 9.992], [1.609, 5.946, 14.606], [6.092, 4.233, 8.672], [1.536, 0.679, 11.552], [2.488, 2.455, 7.192], [8.942, 10.105, 8.552], [6.124, 3.7, 7.129], [1.508, 7.546, 6.414], [8.492, 1.073, 5.642], [7.48, 5.722, 10.573], [8.768, 0.371, 9.957], [9.806, 7.064, 10.809], [3.309, 4.565, 8.658], [6.03, 0.002, 5.541], [0.724, 1.404, 5.564], [1.555, 2.478, 9.553], [3.321, 2.664, 21.532], [5.071, 3.781, 21.813], [-0.175, 5.191, 21.331], [5.065, 5.152, 23.282], [1.624, 4.089, 19.624], [6.779, 0.19, 19.263], [6.92, 5.412, 19.222], [6.824, 1.198, 22.922], [6.822, -0.058, 21.341], [8.442, 9.288, 19.564], [1.57, 10.402, 23.294], [5.187, 2.635, 17.575], [6.819, 7.915, 21.524], [5.085, 9.288, 19.739], [-0.07, 9.153, 17.952], [8.669, 6.565, 19.443], [1.49, 8.184, 17.282], [3.252, 0.002, 19.258], [-0.135, 5.563, 19.23], [1.536, 2.656, 18.085], [3.31, 5.192, 21.331], [8.624, 2.726, 17.883], [8.575, 3.78, 21.816], [8.568, 5.155, 23.283], [3.076, 1.313, 17.64], [4.913, 3.996, 19.557], [8.577, 10.402, 23.293], [5.072, 10.403, 23.296], [5.069, 9.033, 21.823], [3.394, 5.353, 19.205], [3.318, -0.06, 21.339], [4.494, 1.84, 15.711], [-0.176, 2.665, 21.534], [3.315, 6.443, 22.917], [1.572, 3.782, 21.82], [-0.145, 0.142, 19.282], [-0.177, -0.057, 21.335], [-0.182, 7.917, 21.526], [5.075, 2.345, 23.342], [1.564, 7.595, 23.346], [1.609, 1.344, 19.611], [6.394, 9.467, 17.618], [5.108, 1.304, 19.126], [3.323, 1.196, 22.922], [6.846, 3.797, 17.976], [8.683, 4.041, 19.652], [6.045, -0.041, 14.891], [1.574, 2.345, 23.35], [5.07, 7.593, 23.344], [10.023, 6.773, 17.23], [7.0, 1.425, 17.18], [6.817, 6.446, 22.912], [8.461, 1.326, 19.375], [6.814, 5.191, 21.327], [5.094, 7.926, 18.102], [8.57, 9.033, 21.819], [-0.176, 1.194, 22.923], [1.503, 7.359, 15.369], [1.59, 9.353, 19.754], [8.545, 8.159, 17.769], [6.826, 2.666, 21.529], [8.565, 7.595, 23.343], [1.84, 9.89, 16.014], [3.296, 3.996, 17.428], [1.568, 9.033, 21.82], [3.317, 7.916, 21.532], [3.931, 8.41, 14.905], [1.676, 6.566, 18.764], [1.568, 5.153, 23.293], [8.573, 2.346, 23.349], [8.53, 9.444, 16.288], [-0.182, 6.447, 22.916], [3.007, 5.202, 14.966], [5.357, 4.276, 15.961], [7.122, 10.39, 16.239], [4.831, 1.087, 13.982], [3.317, 8.92, 17.91], [5.376, 8.922, 14.213], [2.774, 0.977, 15.868], [-0.122, 1.582, 17.853], [1.578, 2.339, 15.87], [7.541, 3.403, 13.688], [6.842, 6.898, 17.781], [9.639, 5.317, 16.319], [6.818, 4.528, 14.825], [0.838, 3.296, 13.08], [8.247, 6.597, 12.861], [9.3, 2.734, 15.762], [0.446, 4.912, 15.218], [0.255, 2.991, 14.82], [5.022, 6.571, 19.583], [2.434, 9.161, 14.472], [8.049, 5.168, 15.843]]}, "run_times": ["melt and quench of 2 cells with the learned potential PET-MAD, 64 runs (165 atoms): 2,324 to 6,083 s each on 4 vCPUs (AMD EPYC, Intel Xeon).", "r²SCAN relaxation, 128 runs (165 atoms): 109 to 715 s each on 16 vCPUs (AMD EPYC, Intel Xeon).", "HSE06 single point, 4 runs (165 atoms): 461 to 932 s each on 16 vCPUs (AMD EPYC, Intel Xeon)."]}